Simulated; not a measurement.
{"material": "amorphous Al₀.₆Si₀.₄O₁.₇ on SiGe", "family": "amorphous insulators on silicon, germanium and other cubic channels", "design": {"channel": "SiGe", "host": "Al", "guest": "Si", "share": 0.4, "nitrogen": 0}, "what": "one cell of amorphous Al₀.₆Si₀.₄O₁.₇", "formula": "Al26O73Si17", "method": "Quenched from the melt with the learned potential PET-MAD, which also gave the vibrations, and relaxed with its cell in r²SCAN (our DFT code). The gap with vibrations is from one snapshot, so its difference from the gap at rest is noisy. A gap is at Γ. It passes over one filled level for every 20 anions, and up to as many empty ones that are spread over fewer than ten atoms. The optical permittivity is from r²SCAN in VASP.", "check_against_measurements": {"summary": "This method failed its check, against internal photoemission from one group on 12 channels and photoemission from seven groups on silicon. Between channels, a change in the insulator's conduction edge over the channel's valence edge was 0.68 eV off (root mean square), where 0.5 was allowed and predicting no change gives 0.70. A change of insulator was 0.69 eV off for electrons, against 0.64, and 0.87 for holes, against 0.92. Without silica, both were about twice as far off as predicting no change. Against internal photoemission, the conduction edges of insulators other than silica lay 0.5 eV too low on silicon, on average, and 0.5 eV too high on germanium. Barriers for holes were 0.7 eV too high on average, and Al₂O₃'s and HfO₂'s on silicon 0.9 to 2.3 eV too high. Nine of the alloy channels weren't compared, SiGe among them. The channel's gap, which the barrier for electrons subtracts, is unchecked, as are the density, the permittivity and the bonds.", "properties": {}}, "caveats": ["By our own rule, a cell is partly crystallised if its cations' strongest Bragg peak is over half a perfect crystal's. Glassy ones have 0.15 to 0.4 of it, and some lie between.", "The hybrid's gaps of these glasses can miss those of real films by about 2 eV either way. Silica's is 9.9 eV against a measured 8.9 (Afanas'ev and Stesmans, 2000)."], "quench_ps": 13.8, "partly_crystallised": false, "density_g_cm3": 2.575, "optical_permittivity_zz": 2.414, "gap_ev": {"r2scan": 4.845, "hse06": 5.95, "dielectric_dependent_pbe0": 8.392, "dielectric_dependent_pbe0_with_vibrations": 8.117}, "cations": {"Al": {"anions_around": 4.308, "median_bond_angstrom": 1.793}, "Si": {"anions_around": 4.0, "median_bond_angstrom": 1.623}}, "largest_force_left_ev_angstrom": 0.033, "structure_from_learned_potential": {"lattice_angstrom": [[11.563, 0.0, 0.0], [0.0, 11.563, 0.0], [0.0, 0.0, 11.563]], "sites_fractional": [["Al", 0.6254, 0.2949, 0.4038], ["O", 0.3918, 0.9923, 0.9697], ["O", 0.834, 0.5646, 0.902], ["O", 0.1908, 0.1742, 0.5629], ["O", 0.4323, 0.663, 0.7722], ["O", 0.3456, 0.7974, 0.3872], ["Al", 0.1132, 0.9834, 0.7766], ["Al", 0.0209, 0.4577, 0.3714], ["O", 0.1075, 0.3573, 0.4388], ["Si", 0.7969, 0.4572, 0.2553], ["O", 0.3252, 0.3269, 0.4904], ["O", 0.8597, 0.3227, 0.9198], ["Si", 0.3102, 0.043, 0.0885], ["Si", 0.2907, 0.705, 0.127], ["O", 0.5118, 0.417, 0.4181], ["O", 0.6292, 0.3045, 0.018], ["O", 0.5826, 0.8856, 0.0774], ["Si", 0.0926, 0.9368, 0.1833], ["O", 0.7083, 0.1689, 0.4107], ["O", 0.1663, 0.9639, 0.6176], ["Al", 0.3925, 0.4472, 0.1468], ["Al", 0.1412, 0.4457, 0.7802], ["O", 0.9127, 0.9327, 0.5274], ["O", 0.1573, 0.9274, 0.3112], ["Al", 0.8617, 0.4385, 0.8291], ["Al", 0.5247, 0.8012, 0.2505], ["O", 0.922, 0.4016, 0.2757], ["O", 0.8156, 0.9517, 0.094], ["O", 0.1385, 0.7642, 0.4651], ["O", 0.1938, 0.5736, 0.8569], ["O", 0.7452, 0.8877, 0.6915], ["O", 0.2333, 0.7413, 0.0078], ["O", 0.3888, 0.043, 0.202], ["O", 0.7652, 0.4368, 0.7012], ["Al", 0.6826, 0.8092, 0.8066], ["Si", 0.4268, 0.7095, 0.6412], ["O", 0.2005, 0.9577, 0.0946], ["O", 0.8054, 0.1224, 0.6276], ["O", 0.968, 0.9888, 0.769], ["Al", 0.9427, 0.7031, 0.2163], ["Al", 0.0185, 0.6819, 0.4278], ["O", 0.7017, 0.3899, 0.3236], ["Si", 0.4034, 0.3344, 0.3795], ["O", 0.9161, 0.7755, 0.3614], ["O", 0.9936, 0.4797, 0.743], ["O", 0.8495, 0.6942, 0.096], ["Si", 0.5379, 0.9553, 0.9665], ["Al", 0.2541, 0.4935, 0.9707], ["O", 0.597, 0.0797, 0.9541], ["O", 0.6368, 0.2604, 0.7899], ["Al", 0.7305, 0.8306, 0.0925], ["Al", 0.5314, 0.5658, 0.4549], ["Al", 0.6522, 0.892, 0.57], ["Si", 0.9886, 0.5884, 0.6462], ["O", 0.6387, 0.281, 0.5706], ["Al", 0.7336, 0.5865, 0.642], ["O", 0.9935, 0.5506, 0.5064], ["O", 0.5147, 0.9248, 0.3586], ["Si", 0.8703, 0.6862, 0.9557], ["Al", 0.421, 0.8797, 0.4836], ["Al", 0.868, 0.9886, 0.6631], ["O", 0.2909, 0.5589, 0.1064], ["Al", 0.1729, 0.8042, 0.6327], ["O", 0.8402, 0.9935, 0.3123], ["O", 0.6568, 0.6669, 0.7477], ["O", 0.7641, 0.7829, 0.9326], ["O", 0.5372, 0.4757, 0.1545], ["O", 0.6066, 0.0345, 0.5597], ["O", 0.4166, 0.7507, 0.1555], ["O", 0.8214, 0.1743, 0.1426], ["O", 0.0968, 0.6714, 0.663], ["O", 0.4273, 0.6044, 0.5528], ["O", 0.5571, 0.8798, 0.8508], ["O", 0.4091, 0.2076, 0.8717], ["O", 0.9981, 0.7172, 0.9174], ["O", 0.3662, 0.0556, 0.6828], ["Si", 0.8522, 0.8967, 0.41], ["O", 0.3653, 0.3911, 0.006], ["Si", 0.6972, 0.1406, 0.5456], ["Si", 0.6433, 0.3551, 0.6936], ["Si", 0.2157, 0.8057, 0.3491], ["O", 0.2706, 0.1726, 0.0629], ["O", 0.0087, 0.0481, 0.177], ["O", 0.0321, 0.5994, 0.3004], ["Si", 0.2675, 0.0591, 0.5841], ["O", 0.5467, 0.6729, 0.3484], ["O", 0.7285, 0.8298, 0.4497], ["O", 0.6779, 0.5925, 0.5017], ["O", 0.3403, 0.3753, 0.2649], ["O", 0.8003, 0.5939, 0.2906], ["O", 0.6816, 0.7827, 0.2311], ["O", 0.1799, 0.3664, 0.9062], ["O", 0.2098, 0.7176, 0.2407], ["O", 0.5519, 0.4593, 0.7019], ["Al", 0.2893, 0.2653, 0.9508], ["Al", 0.7915, 0.2821, 0.045], ["O", 0.1998, 0.0857, 0.8446], ["O", 0.3234, 0.7999, 0.6124], ["Si", 0.1947, 0.3131, 0.5375], ["O", 0.5928, 0.52, 0.9401], ["Al", 0.561, 0.2149, 0.908], ["O", 0.7593, 0.4364, 0.1128], ["Al", 0.1445, 0.7247, 0.8888], ["Al", 0.3469, 0.0712, 0.8298], ["Si", 0.8668, 0.0462, 0.1796], ["Al", 0.5492, 0.572, 0.8055], ["O", 0.8675, 0.6514, 0.6536], ["O", 0.1873, 0.3852, 0.6556], ["O", 0.0241, 0.8189, 0.1622], ["O", 0.524, 0.8101, 0.5845], ["Al", 0.4419, 0.06, 0.34], ["O", 0.1667, 0.8376, 0.7896], ["O", 0.3479, 0.0217, 0.4688], ["Si", 0.6239, 0.4448, 0.0522], ["Al", 0.7006, 0.6927, 0.3592], ["O", 0.4817, 0.2134, 0.3627]]}, "structure_after_r2scan": {"lattice_angstrom": [[12.056, 0.014, -0.168], [0.014, 11.243, 0.031], [-0.168, 0.031, 11.168]], "sites_fractional": [["Al", 0.5911, 0.2954, 0.3912], ["O", 0.3889, 0.9923, 0.9672], ["O", 0.838, 0.5565, 0.906], ["O", 0.2189, 0.1941, 0.5714], ["O", 0.4182, 0.6142, 0.798], ["O", 0.3476, 0.8158, 0.4419], ["Al", 0.1042, 0.009, 0.7544], ["Al", 0.0163, 0.4519, 0.3684], ["O", 0.1069, 0.3451, 0.4199], ["Si", 0.7897, 0.435, 0.2725], ["O", 0.3172, 0.3645, 0.4715], ["O", 0.8614, 0.3076, 0.9248], ["Si", 0.3153, 0.0657, 0.0832], ["Si", 0.3006, 0.731, 0.1143], ["O", 0.506, 0.4323, 0.4055], ["O", 0.634, 0.2825, 0.0159], ["O", 0.5896, 0.9078, 0.1002], ["Si", 0.1101, 0.9561, 0.1961], ["O", 0.6117, 0.1315, 0.3901], ["O", 0.1753, 0.9741, 0.5983], ["Al", 0.405, 0.4743, 0.1202], ["Al", 0.1402, 0.4706, 0.768], ["O", 0.9146, 0.9013, 0.5532], ["O", 0.1909, 0.941, 0.3158], ["Al", 0.8654, 0.4275, 0.8325], ["Al", 0.5336, 0.8154, 0.2391], ["O", 0.916, 0.394, 0.2769], ["O", 0.8371, 0.9381, 0.113], ["O", 0.1482, 0.7684, 0.4605], ["O", 0.1837, 0.6075, 0.8382], ["O", 0.7373, 0.8776, 0.719], ["O", 0.2212, 0.7795, 0.008], ["O", 0.401, 0.0553, 0.1916], ["O", 0.7669, 0.4173, 0.6971], ["Al", 0.6761, 0.7887, 0.8334], ["Si", 0.407, 0.6947, 0.6604], ["O", 0.1964, 0.0027, 0.0963], ["O", 0.7723, 0.0843, 0.5842], ["O", 0.9649, 0.039, 0.7521], ["Al", 0.9782, 0.7115, 0.2238], ["Al", 0.0309, 0.6763, 0.4517], ["O", 0.7124, 0.3434, 0.3392], ["Si", 0.3888, 0.3682, 0.3562], ["O", 0.9232, 0.7658, 0.3698], ["O", 0.99, 0.4789, 0.7476], ["O", 0.8852, 0.6621, 0.1177], ["Si", 0.5253, 0.9413, 0.9743], ["Al", 0.3107, 0.5438, 0.9028], ["O", 0.5913, 0.0535, 0.9265], ["O", 0.654, 0.2302, 0.7813], ["Al", 0.7289, 0.8423, 0.105], ["Al", 0.5149, 0.5796, 0.4586], ["Al", 0.6471, 0.8569, 0.5934], ["Si", 0.9619, 0.5802, 0.6402], ["O", 0.6255, 0.2602, 0.5585], ["Al", 0.7185, 0.5702, 0.6498], ["O", 0.9683, 0.5299, 0.5028], ["O", 0.5142, 0.9276, 0.3502], ["Si", 0.8764, 0.674, 0.9745], ["Al", 0.4492, 0.912, 0.4936], ["Al", 0.8572, 0.9835, 0.6691], ["O", 0.3265, 0.5955, 0.0591], ["Al", 0.1633, 0.8095, 0.6266], ["O", 0.8396, 0.9893, 0.3376], ["O", 0.644, 0.653, 0.7573], ["O", 0.7623, 0.7676, 0.9627], ["O", 0.5435, 0.4566, 0.1613], ["O", 0.5771, 0.9959, 0.5675], ["O", 0.4202, 0.7884, 0.1378], ["O", 0.8231, 0.1645, 0.1583], ["O", 0.0547, 0.683, 0.6221], ["O", 0.4169, 0.5917, 0.5651], ["O", 0.5461, 0.8342, 0.8818], ["O", 0.4233, 0.2083, 0.8516], ["O", 0.9871, 0.7253, 0.9202], ["O", 0.3724, 0.0324, 0.6783], ["Si", 0.8528, 0.8776, 0.4284], ["O", 0.4057, 0.4221, 0.9695], ["Si", 0.6533, 0.1102, 0.5284], ["Si", 0.6516, 0.333, 0.6871], ["Si", 0.2384, 0.8124, 0.3611], ["O", 0.2972, 0.2012, 0.0429], ["O", 0.0121, 0.0533, 0.2111], ["O", 0.0491, 0.5986, 0.3123], ["Si", 0.28, 0.0661, 0.5733], ["O", 0.5368, 0.6833, 0.345], ["O", 0.7284, 0.8163, 0.4645], ["O", 0.6546, 0.595, 0.5118], ["O", 0.332, 0.4276, 0.2411], ["O", 0.7727, 0.5681, 0.3138], ["O", 0.6845, 0.7733, 0.2337], ["O", 0.2284, 0.3982, 0.8694], ["O", 0.2472, 0.7219, 0.2476], ["O", 0.5632, 0.4386, 0.7032], ["Al", 0.3245, 0.2959, 0.9277], ["Al", 0.7942, 0.2699, 0.0516], ["O", 0.2055, 0.0937, 0.8265], ["O", 0.295, 0.7623, 0.672], ["Si", 0.1985, 0.3308, 0.5249], ["O", 0.6161, 0.5108, 0.9488], ["Al", 0.568, 0.1984, 0.896], ["O", 0.7555, 0.4154, 0.1236], ["Al", 0.1259, 0.7475, 0.8923], ["Al", 0.3455, 0.0717, 0.8235], ["Si", 0.877, 0.0403, 0.2036], ["Al", 0.5508, 0.5458, 0.8163], ["O", 0.845, 0.6385, 0.6586], ["O", 0.1752, 0.4212, 0.6311], ["O", 0.0534, 0.8293, 0.1726], ["O", 0.5068, 0.7967, 0.612], ["Al", 0.4634, 0.0798, 0.33], ["O", 0.1228, 0.8531, 0.776], ["O", 0.3675, 0.0506, 0.4606], ["Si", 0.6283, 0.4239, 0.0604], ["Al", 0.6886, 0.6803, 0.3648], ["O", 0.4535, 0.2435, 0.3298]]}, "run_times": ["r²SCAN and HSE06 on the channel's crystal in our DFT code (8 atoms): 40 s on 16 vCPUs (AMD EPYC).", "melt, quench and vibrations of the glass with PET-MAD, 6 runs (116 atoms): 2,317 to 2,415 s each on 4 vCPUs (AMD EPYC).", "r²SCAN relaxation of the glass in our DFT code, 6 runs (116 atoms): 118 to 211 s each on 16 vCPUs (AMD EPYC, Intel Xeon).", "levels of the glass in our DFT code, once with HSE06 and twice with dielectric-dependent PBE0, 6 runs (116 atoms): 167 to 314 s each on 16 vCPUs (AMD EPYC, Intel Xeon).", "melt and quench of the insulator on the channel with PET-MAD, 10 runs (239 atoms): 990 to 1,347 s each on 16 vCPUs (AMD EPYC).", "r²SCAN relaxation of the stack in our DFT code, 10 runs (239 atoms): 164 to 600 s each on 16 vCPUs (AMD EPYC, Intel Xeon)."]}